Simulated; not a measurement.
{"formula": "Sr3Ir2Ga4", "space_group": "C2/m", "property": "Bader charges", "method": {"name": "r²SCAN, with Bader's analysis of the density", "program": "our DFT code", "known_error": "In our tests on over 100 crystals, our DFT code's and VASP's mean charges of an element differed by 0.01 e in the median, and by about 0.3 e at most, in perchlorates, where our DFT code's match a calculation with all the electrons."}, "notes": ["Sites are numbered by element in the order of the structure's list, and are given only where an element's atoms differ by 0.05 e or more.", "A Bader charge is not an oxidation state: in a salt it's usually smaller, and in an alloy it also counts how the atoms share the space.", "Our own script averages the atoms' charges, and gives any maximum of the density on a bond between two like atoms of a non-metal or metalloid to those atoms.", "Electrons between the atoms, as in an electride, count as an atom's unless the density has a maximum there.", "The values leave out spin–orbit coupling."], "values": {"mean_charges_e": {"Sr": 1.35, "Ir": -1.44, "Ga": -0.3}, "charges_of_unlike_sites_e": {"Ga1": -0.03, "Ga2": -0.57}, "mean_basin_volumes_Å3": {"Sr": 19.8, "Ir": 29.5, "Ga": 23.7}}, "structure": {"cell": {"a": 11.56, "b": 4.434, "c": 8.69, "beta": 106.69}, "sites": [["Sr", "2a", 0, 0, 0], ["Sr", "4i", 0.3897, 0, 0.3113], ["Ir", "4i", 0.3108, 0, 0.6591], ["Ga", "4i", 0.1282, 0, 0.4112], ["Ga", "4i", 0.2729, 0, 0.9243]], "relaxed_in": "r²SCAN", "starting_structure": "a calculated one from the Alexandria database"}, "ground_state": {"method": "r²SCAN", "program": "our DFT code", "energy_above_hull_meV_per_atom": 55, "magnetic_order": "none"}, "run_times": {"this_property": ["Our DFT code, r²SCAN single point with Bader charges (9 atoms, 480 k-points): 16 s on 16 vCPUs (AMD EPYC)."]}}